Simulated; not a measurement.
{"formula": "BaSr2Al2As4", "space_group": "C2/m", "property": "refractive index and optical absorption", "method": {"name": "r²SCAN+rVV10 by independent particles, moved to HSE06's gap, without excitons, local fields, phonons or spin–orbit coupling", "program": "dft", "known_error": "In our tests on 54 crystals with direct gaps over 1.2 eV, it missed the refractive index measured below the gap by 3% on average, while Abbe numbers were about a quarter too high, and absorption near the edge was often only half the measured."}, "notes": ["Coordinates of k are in the reciprocal axes of the conventional cell."], "caution": "Some of these results are doubtful; see the notes after them.", "structure": {"cell": {"a": 17.068, "b": 4.123, "c": 8.622, "beta": 120.14}, "sites": [["Ba", "2a", 0, 0, 0], ["Sr", "4i", 0.115, 0, 0.6494], ["Al", "4i", 0.3287, 0, 0.6212], ["As", "4i", 0.2243, 0, 0.2807], ["As", "4i", 0.4831, 0, 0.6907]], "relaxed_in": "r²SCAN+rVV10", "starting_structure": "a calculated one from the Alexandria database"}, "values": {"refractive_index_at_long_wavelengths": 2.91, "electronic_permittivity": 8.47, "refractive_index_at_589_nm": 3.33, "refractive_index_at_589_nm_by_polarisation": {"along b": 3.18, "at 7° from c": 3.34, "nearly perpendicular to the bc plane": 3.45}, "birefringence_at_long_wavelengths": 0.164, "birefringence_at_589_nm": 0.269, "abbe_number": null, "onset_of_direct_absorption_at_1_per_μm_eV": 1.19, "onset_above_band_gap_eV": 0.38, "onset_of_direct_absorption_at_10_per_μm_eV": 2.33, "direct_absorption_at_589_nm_per_μm": 8.3, "efficiency_of_an_ideal_solar_cell_0.5_μm_thick_by_direct_absorption_percent": 19.6}, "ground_state": {"method": "r²SCAN+rVV10", "program": "dft", "energy_above_hull_meV_per_atom": 112, "magnetic_order": "none"}, "notes_on_the_results": {"notes": ["Every transition is moved up by 0.26 eV, which makes the least direct gap 0.98 eV, as in HSE06. The band gap in HSE06 is 0.81 eV, and without phonons nothing is absorbed between the two.", "The transition across r²SCAN+rVV10's least direct gap, at the zone-boundary point k = (1, 0, 0), is weak: its Kane energy 2|p|²/m is 0.26 eV, as a mean over polarisations. The first transition at that point whose mean Kane energy is 1 eV or more lies 2.36 eV higher.", "Some polarisation reaches 1 per μm at 1.01 eV, and at 1.81 eV all of them do, a spread of 0.79 eV. The first polarisation lies at 11° from c and the last at 53° from c, 64° apart.", "Up to 8 eV, the mean ε₂, smoothed by 0.1 eV, has a peak of 13 at 4.0 eV.", "Light of 589 nm lies above the direct gap, so the index there is the real part of a complex one, which we haven't tested and which can change fast with the wavelength. The mean index rises by 0.1077 from 656 to 486 nm, for an Abbe number of 21.6, which doesn't count, since the crystal absorbs at or near those wavelengths.", "Sunlight (AM1.5G) offers 54.1 mA/cm² above the band gap of 0.81 eV, of which a film 500 nm thick on a mirror, with no reflection at its front, absorbs 41.4 by direct transitions. With only the radiative loss of a perfect absorber with that gap, a film's efficiency would be 19.6%.", "The onsets share the error of HSE06's gap. In our tests on 27 semiconductors to which it gave under 1 eV, HSE06 missed the measured gap by 0.2 eV on average.", "The remaining notes are on the crystal's structure and ground state.", "At its size, the gap in r²SCAN+rVV10 is typically 20 to 40% too narrow, by our tests, and can be under half the real one."]}, "run_times": {"this_property": ["HSE06 single point with band energies (9 atoms, 80 k-points, bands at 5 k-points): 40 s on 16 vCPUs (Intel Xeon).", "r²SCAN+rVV10 single point with independent-particle optics (9 atoms, 135 k-points, 110 bands, k·p interpolation between the k-points): 2.2 min on 4 vCPUs (Intel Xeon).", "r²SCAN+rVV10 single point with independent-particle optics (9 atoms, 135 k-points, 1 k-point for the optics, 30 empty bands): 64 s on 4 vCPUs (Intel Xeon).", "Together these used 24 vCPU-minutes."]}}